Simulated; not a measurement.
{"formula": "Mg2PtIn", "space_group": "P6_3/mmc", "property": "relaxed structure and formation energy", "method": {"name": "r²SCAN", "program": "dft", "known_error": "On alloys and other crystals with few anions or none in our tests, it missed measured formation enthalpies by 0.05 eV per atom and volumes by 1.5% on average."}, "notes": ["A learned potential took the relaxation's first steps, and DFT finished it. No distortion of lower symmetry was looked for, except any that an order of spins or orbitals brings, so the crystal may be unstable against one.", "The values with spin–orbit coupling rest on a further run, with no atom moved. All the others leave it out.", "The hull is built from a list of measured and predicted phases of these elements, in the same method. Most of those were relaxed by a learned potential and then loosely by DFT, which in a few left the potential's cell as it was.", "In our tests the cohesive energies of 22 transition metals missed by 0.4 eV per atom on average, and a compound carries its elements' errors in proportion.", "The states at the Fermi level are averaged over about 0.1 eV.", "The formation energy is relative to hcp Mg, fcc Pt and tetragonal In.", "Our list of phases has no other structure of this formula, so none was compared."], "structure": {"cell": {"a": 4.627, "c": 8.45}, "sites": [["Mg", "4f", "1/3", "2/3", 0.5773], ["Pt", "2c", "1/3", "2/3", 0.25], ["In", "2b", 0, 0, 0.25]], "relaxed_in": "r²SCAN", "before_relaxation": {"source": "a calculated one, made by putting other elements into a structure from the Materials Project or the Crystallography Open Database and relaxing it with the learned potential PET-OMat", "space_group": "P6_3/mmc", "cell": {"a": 4.674, "c": 8.435}, "sites": [["Mg", "4f", "1/3", "2/3", 0.5765], ["Pt", "2c", "1/3", "2/3", 0.25], ["In", "2b", 0, 0, 0.25]]}}, "values": {"formation_energy_eV_per_atom": -0.615, "energy_above_hull_meV_per_atom": 0, "cohesive_energy_eV_per_atom": 3.49, "band_gap_eV": 0.0, "states_at_fermi_level_per_eV_per_atom": 0.32, "unenhanced_sommerfeld_coefficient_mJ_per_K2_per_mol_of_atoms": 0.75, "density_g_per_cm3": 7.6, "volume_Å3_per_atom": 19.58, "magnetic_order": "none", "formation_energy_with_spin_orbit_eV_per_atom": -0.605, "band_gap_with_spin_orbit_eV": 0.0, "states_at_fermi_level_with_spin_orbit_per_eV_per_atom": 0.32, "dimensions_of_bonding": 3, "is_polar": false, "nearest_neighbours_Å": {"Pt–In": 2.67, "Mg–Pt": 2.77}, "neighbours": {"Mg": "4 Pt (1 at 2.77 and 3 at 3.04 Å), 4 Mg (1 at 2.92 and 3 at 2.97 Å) and 3 In at 3.04 Å", "Pt": "3 In at 2.67 Å and 8 Mg (2 at 2.77 and 6 at 3.04 Å)", "In": "3 Pt at 2.67 Å and 6 Mg at 3.04 Å"}, "lowest_mixture_of_other_formulas": [{"formula": "Mg3Pt", "space_group": "P6_3cm", "share_of_atoms": 0.5, "formation_energy_eV_per_atom": -0.62, "structure_is_from": "the Materials Project"}, {"formula": "MgPtIn2", "space_group": "Cmcm", "share_of_atoms": 0.5, "formation_energy_eV_per_atom": -0.542, "structure_is_by_analogy": true}], "energy_above_that_mixture_meV_per_atom": -34}, "notes_on_the_results": {"notes": ["The relaxed crystal is itself among the listed phases, one from OQMD.", "No moments survive from a start with parallel spins."]}, "run_times": {"relaxation_and_ground_state": ["The learned potential PET-MAD, first guess at the structure, which DFT may not use (8 atoms): 14 s on 4 vCPUs (Intel Xeon).", "r²SCAN single point, 4 runs (8 atoms): from 4 s (320 k-points, light settings) to 33 s (320 k-points, spin-polarised, light settings) on 4 vCPUs, summing to 66 s.", "r²SCAN relaxation (8 atoms, 320 k-points, 5 steps): 48 s on 4 vCPUs (Intel Xeon).", "r²SCAN single point with band energies (8 atoms, 405 k-points, bands at 128 k-points): 13 s on 4 vCPUs (AMD EPYC).", "r²SCAN single point with density of states (8 atoms, 196 k-points, 1,568-point k-mesh for the density of states): 32 s on 4 vCPUs (Intel Xeon).", "r²SCAN+SOC single point with density of states (8 atoms, 196 k-points, 1,568-point k-mesh for the density of states): 30 s on 16 vCPUs (AMD EPYC).", "Together these used 20 vCPU-minutes."]}}